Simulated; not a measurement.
{"material": "amorphous Zr₅₉Hf₄₁ oxide", "nominal_atomic_percent": {"Hf": 13.67, "O": 66.67, "Zr": 19.67}, "how_its_cells_were_made": "The learned potential PET-MAD-S 1.6 cooled 6 melts of about 102 atoms (starting temperature 4100 to 4400 K) at 90 to 290 K/ps, with its pressure corrected to DFT's, to 45% of their starting temperature, and then to 300 K in a few ps. VASP, in r²SCAN+rVV10 without spin, then relaxed each glass's atoms and volume at 0 K. Springs kept the hot anions from pairing. So fast a quench leaves more disorder than a real glass has, and the composition may really crystallise or unmix.", "cell": "Number 4 of 6. One cell's values scatter about the glass's.", "atoms_in_the_cell": {"Hf": 14, "O": 68, "Zr": 20}, "structure": {"method": "A learned potential's quench, last relaxed in r²SCAN+rVV10 by our DFT code.", "cubic_cell_side_angstrom": 10.747, "positions_angstrom": {"Hf": [[2.82, 8.17, 10.67], [3.59, 0.12, 2.29], [2.73, 7.87, 3.76], [0.57, 8.75, 6.12], [2.69, 3.15, 4.55], [8.24, 0.31, 5.05], [7.19, 3.22, 8.97], [7.24, 8.48, 6.76], [9.74, 9.02, 3.18], [7.6, 3.55, 5.08], [5.15, 5.21, 3.89], [4.77, 3.85, 6.96], [2.28, 2.09, 0.11], [4.23, 8.75, 7.79]], "O": [[3.1, 1.25, 9.2], [3.64, 4.96, 5.58], [9.2, 2.73, 9.04], [5.28, 8.65, 6.06], [3.08, 8.71, 1.84], [1.17, 4.66, 5.45], [5.55, 3.5, 4.96], [8.14, 10.37, 2.96], [6.29, 2.31, 2.52], [6.62, 10.47, 10.72], [8.58, 4.63, 0.77], [5.77, 5.2, 1.94], [3.74, 9.68, 4.16], [0.96, 3.8, 0.04], [9.32, 4.63, 5.56], [0.46, 1.53, 7.44], [7.67, 8.75, 4.79], [9.33, 1.57, 1.22], [10.67, 4.34, 2.74], [2.92, 4.48, 8.17], [10.62, 9.8, 7.77], [2.41, 6.22, 0.31], [9.28, 10.22, 9.92], [9.96, 10.02, 5.08], [6.11, 0.26, 4.9], [10.01, 7.22, 5.53], [8.33, 5.08, 8.75], [0.46, 7.28, 7.68], [8.65, 7.8, 8.27], [10.17, 8.83, 1.16], [8.08, 10.28, 6.94], [5.47, 10.09, 2.16], [7.39, 6.47, 6.74], [8.84, 1.97, 6.29], [3.5, 2.27, 6.23], [4.86, 0.0, 7.59], [0.12, 4.68, 7.8], [7.26, 5.18, 3.89], [3.5, 1.4, 3.86], [7.16, 1.22, 8.56], [6.1, 8.33, 8.53], [5.99, 4.73, 10.13], [0.03, 0.18, 2.76], [1.71, 2.63, 2.17], [2.26, 7.45, 5.74], [4.26, 1.48, 0.83], [1.28, 9.26, 9.89], [0.85, 8.57, 3.94], [4.66, 7.16, 3.91], [3.04, 7.24, 8.58], [3.49, 3.88, 0.32], [1.7, 6.22, 3.09], [6.86, 3.67, 7.0], [6.69, 2.28, 0.02], [2.52, 9.87, 6.84], [7.49, 7.24, 0.04], [6.67, 7.85, 2.3], [4.16, 9.54, 9.85], [4.77, 7.15, 10.59], [3.57, 4.22, 2.99], [9.34, 6.93, 2.9], [8.62, 2.16, 3.88], [10.36, 6.42, 10.09], [5.15, 5.67, 7.98], [0.62, 1.22, 9.96], [0.79, 2.32, 4.73], [5.1, 2.76, 8.68], [2.03, 0.26, 1.06]], "Zr": [[3.92, 5.41, 9.7], [5.25, 0.82, 9.44], [10.16, 8.32, 9.53], [9.97, 4.47, 10.06], [6.04, 8.63, 0.49], [10.47, 2.2, 2.91], [1.9, 4.72, 1.67], [7.36, 0.97, 1.57], [9.4, 6.12, 7.19], [7.73, 6.05, 1.87], [5.88, 8.93, 3.86], [10.62, 3.1, 6.42], [1.97, 5.84, 7.05], [10.65, 5.85, 4.06], [1.58, 0.2, 8.41], [5.39, 3.39, 1.09], [4.24, 0.38, 5.64], [10.7, 10.72, 0.71], [6.8, 6.41, 8.98], [9.12, 0.73, 8.3]]}}, "density": {"method": "The volume that VASP's r²SCAN+rVV10 gave after the learned potential's quench.", "known_error": "It was 4% from the measured density (root mean square) in 45 oxide glasses and dense films.", "g_per_cm3": 7.24}, "thermal_conductivity": {"method": "Calculated by the harmonic theory of Allen and Feldman, in r²SCAN+rVV10 without spin, by our plane-wave PAW DFT code. That relaxed the cell's atoms again at its volume, to 0.003 eV/Å, and found its force constants by perturbation theory, at 500 eV and Γ. They were interpolated to 4×4×4 wavevectors, with the long-ranged forces of the Born charges. A mode's diffusivity sums its couplings to the others by the heat flux, and we gave that sum's delta function a Gaussian's standard deviation of 1.1 meV, which is four spacings of the lower half of the modes. The modes have Bose–Einstein statistics, and the structure is frozen at every temperature. Anharmonicity, the long free paths of sound waves, any electrons' heat and a film's interfaces are left out.", "known_error": "It usually reads low, and it failed its check on films. For about 55 bulk oxide glasses at room temperature, it gave a median 0.8 of the measured value, and 0.65 to 1.1 for eight in ten. About a quarter of those were measured as diffusivities, which we multiplied by our own heat capacities. For 19 oxide and nitride films the median was 0.8 too, but that range was 0.5 to 1.6, and it predicted the changes between one laboratory's films no better than assuming none. In–Zn and In–Ga–Zn oxides read 0.45 to 0.75, and no oxide of Hf or Zr could be checked. Other temperatures are nearly unchecked, and the cold values can be much lower still, as Si₃N₄'s was at 100 K.", "cautions": ["Some of these results are doubtful; see the notes after them."], "at_300_k_w_per_m_k": 0.949, "along_x_y_and_z_at_300_k_w_per_m_k": [0.9, 1.01, 0.942], "by_temperature_w_per_m_k": {"100 K": 0.45, "150 K": 0.64, "200 K": 0.78, "250 K": 0.879, "300 K": 0.949, "400 K": 1.03, "500 K": 1.08, "600 K": 1.11}, "notes_on_the_results": {"cautions": ["In this cell, some interpolated modes away from Γ are imaginary, and are left out."]}}, "dielectric_response": {"method": "Perturbation theory in r²SCAN+rVV10 by our DFT code, on a shifted 2×2×2 mesh, with the ions' part from the harmonic modes at Γ. One soft mode can dominate that part in a cell.", "known_error": "These weren't themselves checked against measurements. In 356 oxide cells both constants were a median 2% above those of a method in VASP, whose static constant erred by about 25% against measured oxides. That one was 1.6 to 1.8 times too high for five of nine films with much La or Zr, and only 0.4 to 0.6 of the four highest measured constants, those of Nb₂O₅, SrTa₂O₆, LaLuO₃ and a bismuth borate.", "electronic_dielectric_constant": 4.68, "static_dielectric_constant": 24.8, "mean_born_charges_e": {"Hf": 5.04, "O": -2.57, "Zr": 5.2}}, "notes_on_the_results": {"remarks": ["1 of the 6 melts showed Bragg peaks at first, and ended amorphous only when cooled again, faster."]}, "run_times": ["r²SCAN+rVV10 relaxation, perturbation theory with a field and Allen–Feldman sums in our DFT code (102 atoms): 641 s on 16 vCPUs (AMD EPYC)."]}